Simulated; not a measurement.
{"formula": "CrRhPd2", "space_group": "P4/mmm", "property": "magnetic moments under pressure", "method": {"name": "r²SCAN, from cells of slightly less and more volume with the shape and atoms relaxed, at 0 K", "program": "dft", "known_error": "In our tests of r²SCAN on three strongly magnetic metals, the net moment's fall with pressure was within 12% of the measured one in two of them, but three times too small in YFe₂, and in 29 crystals whose d ln m/d ln V was 1 or more, another meta-GGA found no magnetic order in half, and typically differed by a factor of two in the rest."}, "notes": ["The remaining notes are on the crystal's structure and ground state.", "r²SCAN puts the magnetic metals Cr, Fe and Co too low in energy beside many of their compounds, so one that has been made can seem unstable, most of all where that element is among its competing phases.", "r²SCAN can give a metal moments that are too large, or that the real one lacks, and can choose the wrong order."], "structure": {"cell": {"a": 3.861, "c": 3.852}, "sites": [["Cr", "1a", 0, 0, 0], ["Rh", "1c", 0.5, 0.5, 0], ["Pd", "2e", 0, 0.5, 0.5]], "relaxed_in": "r²SCAN", "starting_structure": "a calculated one from the Alexandria database"}, "values": {"log_moment_slope_with_log_volume": 0.69, "hydrostatic_bulk_modulus_GPa": 189}, "ground_state": {"method": "r²SCAN", "program": "dft", "energy_above_hull_meV_per_atom": 74, "magnetic_order": "antiferromagnetic"}, "notes_on_the_results": {"notes": ["With 2% less and more volume (steps of 0.02 in ln V), and the shape and atoms relaxed, in the same magnetic order, the pressure changes by +3.97 and −3.58 GPa, which is a bulk modulus of 189 GPa. Each 1% of volume changes a by 0.35% and c by 0.30%.", "The integral of the spin density's size, which is 0.97 μB per atom, changes by −1.40% when squeezed and by +1.35% when stretched, so d ln m/d ln V is 0.69."]}, "run_times": {"this_property": ["r²SCAN relaxation in a fixed cell, 5 runs (8 atoms, 9×9×9 k-mesh, spin-polarised, 1 step): 7 to 18 s each on 16 vCPUs, summing to 57 s."]}}